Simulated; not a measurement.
{"formula": "KIrV2O8", "space_group": "C2/m", "property": "band gap", "method": {"name": "HSE06, without phonons or spin–orbit coupling", "program": "dft", "known_error": "In our tests HSE06 and r²SCAN disagreed on which magnets are half-metals, as on Co₂MnSi and Co₂FeSi, and we have no test of one spin's gap against measurement."}, "notes": ["HSE06 exaggerates a metal's splitting of the spins, and can make a half-metal of one that really has no such gap, or no moments.", "The calculation keeps the crystal's symmetry, so it could miss a gap that needs orbitals or charges to order, or atoms to pair.", "Spin–orbit coupling, which is left out, can open a gap in a partly filled 4d or 5d shell.", "An atomic sphere holds only a third to three quarters of a 4d or 5d ion's spin.", "The remaining notes are on the crystal's structure and ground state.", "Without a U, r²SCAN can turn an insulating oxide or halide with moments into a metal.", "The magnetic orders were compared without spin–orbit coupling, which is strong on Ir, and can change which is lowest.", "r²SCAN can give a metal moments that are too large, or that the real one lacks, and can choose the wrong order."], "caution": "The crystal's structure or ground state is in some doubt; see the notes after the results.", "values": {"band_gap_eV": 0.0, "gap_of_one_spin_eV": 3.28, "sizes_of_the_largest_moments_within_atomic_spheres_μB": {"Ir": 0.89, "O": 0.11}}, "structure": {"cell": {"a": 8.755, "b": 5.616, "c": 7.655, "beta": 93.62}, "sites": [["K", "2a", 0, 0, 0], ["Ir", "2c", 0, 0, 0.5], ["V", "4i", 0.369, 0, 0.7045], ["O", "4i", 0.2195, 0, 0.5494], ["O", "4i", 0.3128, 0, 0.9011], ["O", "8j", 0.0214, 0.2387, 0.3231]], "relaxed_in": "r²SCAN", "starting_structure": "a calculated one from the Alexandria database"}, "ground_state": {"method": "r²SCAN", "program": "dft", "energy_above_hull_meV_per_atom": 47, "band_gap_eV": 0.0, "band_gap_with_spin_orbit_eV": 0.0, "magnetic_order": "ferromagnetic", "kind_of_order_is_decided_in_this_method": false}, "notes_on_the_results": {"notes": ["The bands touch, cross or nearly do, so any gap is under 0.05 eV.", "The band edges aren't followed once the gap has closed, so how far the bands overlap or have crossed is unknown.", "It is a half-metal in HSE06: the majority spin has a gap of 3.28 eV, with the Fermi level about 0.6 eV above the gap's lower edge.", "In r²SCAN it is a half-metal too.", "The remaining notes are on the crystal's structure and ground state.", "The magnetic order is undecided, since the lowest states are too close to rank with confidence."]}, "run_times": {"this_property": ["HSE06 single point with band energies, 2 runs (12 atoms, 75 k-points, bands at 11 k-points, spin-polarised): 31 s to 3.3 min each on 16 vCPUs.", "PBEsol+U single point, 4 runs (12 atoms, 18 k-points, spin-polarised): 7 to 14 s each on 4 vCPUs (Intel Xeon), summing to 40 s.", "PBEsol+U search for the lowest filling of the orbitals (12 atoms, 18 k-points, spin-polarised, light settings): 71 s on 4 vCPUs (Intel Xeon).", "Together these used 68 vCPU-minutes."]}}